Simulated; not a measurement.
{"formula": "Cs3RbW2S8", "space_group": "P-3m1", "property": "orbital make-up of the electronic states", "method": {"name": "r²SCAN+rVV10, with Löwdin's projections of the states", "program": "our DFT code", "known_error": "In our tests on 61 crystals, our DFT code and VASP agreed within 0.05 eV on a centre and 1 point on a share nine times in ten, but another choice of orbitals often changes a share by 10 to 60% of itself, and typically moves a centre by 0.1 eV, or by 0.3 for an early metal's d and 0.7 for a metal's p."}, "notes": ["Our DFT code projects the states on free atoms' orbitals, made orthogonal by Löwdin's method, and our own script averages over energy, so counts and shares are approximate.", "A shell's centre is the mean energy of the middle 80% of its filled states, over all its element's atoms, and its marks are the means around their 10% and 90% points. Its count includes its share of the bonds, so a formally empty shell has one too.", "Energies are from the valence-band top, and states are counted down to −17 eV. A shell may have gaps between its marks, so its centre is a mean and needn't be a level. Weight in a distant band can pull a mark far out, and the centre too.", "The shares of the highest filled and the lowest empty state are means over any states that are degenerate with them. Those within 0.3 eV can differ, since a flatter band nearby can outweigh that state.", "The rest of the states lies in shells that aren't named, such as most elements' outer s, or in no orbital, as between the atoms. Most metals' empty p shells aren't projected on, so their neighbours' counts and shares take in part of that weight.", "The empty d shell of Cs isn't projected on, so the other atoms' shares take in part of that weight.", "These states are calculated without spin–orbit coupling, which would split Cs 5p, Rb 4p and W 5d.", "The remaining notes are on the crystal's structure and ground state.", "The gap in r²SCAN+rVV10 is typically 20 to 30% too narrow, by our tests."], "structure": {"cell": {"a": 7.425, "c": 10.076}, "sites": [["Cs", "1a", 0, 0, 0], ["Cs", "2d", "1/3", "2/3", 0.352], ["Rb", "1b", 0, 0, 0.5], ["W", "2d", "1/3", "2/3", 0.7938], ["S", "2d", "1/3", "2/3", 1.0086], ["S", "6i", 0.1732, 0.8268, 0.7179]], "relaxed_in": "r²SCAN+rVV10", "starting_structure": "a calculated one from the Alexandria database"}, "values": {"filled_shells": {"Cs 5p": {"electrons_per_atom": 6.0, "centre_eV": -7.37, "lower_mark_eV": -7.6, "upper_mark_eV": -7.0}, "Rb 4p": {"electrons_per_atom": 6.0, "centre_eV": -9.88, "lower_mark_eV": -10.5, "upper_mark_eV": -9.8}, "W 5d": {"electrons_per_atom": 4.6, "centre_eV": null, "lower_mark_eV": null, "upper_mark_eV": -2.5}, "S 3p": {"electrons_per_atom": 4.7, "centre_eV": -1.58, "lower_mark_eV": -3.0, "upper_mark_eV": -0.2}}, "shares_within_0.3_eV_of_the_valence_band_top_percent": {"S 3p": 98, "the rest": 2}, "shares_within_0.3_eV_of_the_conduction_band_bottom_percent": {"W 5d": 51, "S 3p": 34, "the rest": 14}, "shares_of_the_highest_filled_state_percent": {"S 3p": 99, "the rest": 1}, "shares_of_the_lowest_empty_state_percent": {"W 5d": 52, "S 3p": 29, "the rest": 19}}, "ground_state": {"method": "r²SCAN+rVV10", "program": "our DFT code", "energy_above_hull_meV_per_atom": 64, "magnetic_order": "none"}, "notes_on_the_results": {"notes": ["Part of W 5d lies far down, among the s bands, which pull its lower mark down to −8.0 eV, and can pull its centre too, which comes out at −2.86 eV, so neither is given as a value.", "The highest energy at which Cs 5p holds most of the states is −6.95 eV, and the next band begins 3.40 eV above that. The highest energy at which Rb 4p holds most of the states is −9.75 eV, and the next band begins 2.10 eV above that."]}, "run_times": {"this_property": ["Our DFT code, r²SCAN+rVV10 single point with density of states (14 atoms, 48 k-points, 486-point k-mesh for the density of states): 39 s on 16 vCPUs (Intel Xeon)."]}}